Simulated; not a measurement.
{"formula": "C12H8CuN2O4", "space_group": "Cc", "property": "relaxed structure and formation energy", "method": {"name": "r²SCAN+rVV10", "program": "dft", "known_error": "On molecular and organic crystals with hydrogen in our tests, none with a Hubbard U, it put 14 formation energies 0.1 eV per atom below their measured enthalpies, and made volumes 5% too small, on average. Its competing phases and elements may have used any of our builds. Put on one zero, their energies agreed within 0.13 meV per atom in nine of ten, but about one magnetic run in fifty ended in another state."}, "notes": ["The hull is built from a list of measured and predicted phases of these elements, in the same method. Most of those were relaxed by a learned potential and then loosely by DFT, which in a few left the potential's cell as it was.", "In our tests the cohesive energies of 22 transition metals missed by 0.4 eV per atom on average, and a compound carries its elements' errors in proportion.", "The formation energy leaves out zero-point energy, which matters with so much hydrogen.", "An organic compound can lie far above the hull and still keep, since its bonds change only over high barriers.", "The groups are judged by their atoms' distances, and leave out bonds to metals.", "A label such as N1 counts that element's sites, in the structure's order.", "The formation energy is relative to N₂ molecules, H₂ molecules, fcc Cu, graphite and O₂ molecules.", "Our list of phases has no other structure of this formula, so none was compared.", "r²SCAN binds monovalent Cu in oxides too weakly against divalent Cu and the metal, by about 0.1 eV for each Cu atom in our test against measurement. So it makes Cu₂O unstable against CuO and Cu, though the real one is stable.", "Without a U, the gap in r²SCAN+rVV10 of a compound with moments on an open d shell can be several times too narrow.", "r²SCAN+rVV10 can choose the wrong magnetic order, or give one to a crystal that really has none."], "caution": "Some of these results are doubtful; see the notes after them.", "values": {"formation_energy_eV_per_atom": -0.259, "energy_above_hull_meV_per_atom": 248, "cohesive_energy_eV_per_atom": 5.31, "band_gap_eV": 1.86, "gap_is_direct": false, "least_direct_gap_eV": 1.91, "density_g_per_cm3": 1.56, "volume_Å3_per_atom": 12.13, "magnetic_order": "antiferromagnetic", "kind_of_order_is_decided_in_this_method": false, "net_moment_μB_per_formula_unit": 0.0, "covalent_groups_of_non_metals_per_formula_unit": {"C6H4NO2": 2}, "dimensions_of_bonding": 3, "is_polar": true, "nearest_neighbours_Å": {"H–C": 1.08, "C–O": 1.23, "N–C": 1.34, "C–C": 1.38, "Cu–O": 1.97}, "neighbours": {"N1 and N2": "2 C at 1.34 Å (119° apart) and 1 Cu at 1.99 to 2.01 Å", "H1, H2, H3, H4, H5, H6, H7 and H8": "1 C at 1.08 Å", "Cu": "3 O (2 at 1.97 and 1 at 2.28 Å) and 2 N at 1.99 and 2.01 Å [CuO₃N₂ square pyramid]", "C1, C6, C8 and C11": "1 H at 1.08 Å and 2 C at 1.38 to 1.39 Å (C–C–C 119°)", "C2 and C12": "3 C at 1.39 to 1.51 Å", "C3, C4, C7 and C10": "1 H at 1.08 Å, 1 N at 1.34 Å and 1 C at 1.38 to 1.39 Å (N–C–C 122°)", "C5 and C9": "2 O at 1.23 to 1.28 Å (126° apart) and 1 C at 1.51 Å", "O1 and O2": "1 C at 1.28 Å and 1 Cu at 1.97 Å (C–O–Cu 113 to 124°)", "O3": "1 C at 1.23 Å", "O4": "1 C at 1.24 Å and 1 Cu at 2.28 Å (C–O–Cu 136°)"}, "lowest_mixture_of_other_formulas": [{"formula": "C", "share_of_atoms": 0.389}, {"formula": "NH4HCO3", "space_group": "Pccn", "share_of_atoms": 0.37, "formation_energy_eV_per_atom": -0.965, "structure_is_from": "the Materials Project"}, {"formula": "NH4CH2O2N", "space_group": "Ibam", "share_of_atoms": 0.204, "formation_energy_eV_per_atom": -0.731, "structure_is_from": "the Materials Project"}, {"formula": "Cu", "share_of_atoms": 0.037}], "energy_above_that_mixture_meV_per_atom": 248}, "structure": {"cell": {"a": 4.871, "b": 24.579, "c": 11.019, "beta": 96.58}, "sites": [["N", "4a", 0, 0.0554, 0], ["N", "4a", 0.1854, 0.325, 0.2808], ["H", "4a", 0.0488, 0.462, 0.7097], ["H", "4a", 0.1972, 0.4994, 0.9448], ["H", "4a", 0.2291, 0.277, 0.7913], ["H", "4a", 0.2976, 0.2544, 0.0309], ["H", "4a", 0.326, 0.1058, 0.0641], ["H", "4a", 0.387, 0.4281, 0.093], ["H", "4a", 0.404, 0.1922, 0.9019], ["H", "4a", 0.4555, 0.337, 0.1533], ["Cu", "4a", 0.3368, 0.3865, 0.3859], ["C", "4a", 0.2052, 0.2651, 0.1123], ["C", "4a", 0.2339, 0.0226, 0.6633], ["C", "4a", 0.2345, 0.066, 0.0725], ["C", "4a", 0.2926, 0.3109, 0.179], ["C", "4a", 0.3552, 0.0655, 0.7514], ["C", "4a", 0.3577, 0.028, 0.1542], ["C", "4a", 0.3831, 0.4938, 0.5065], ["C", "4a", 0.3912, 0.2526, 0.7589], ["C", "4a", 0.3893, 0.3167, 0.5813], ["C", "4a", 0.4882, 0.2062, 0.8206], ["C", "4a", 0.4915, 0.4667, 0.0875], ["C", "4a", 0.5001, 0.2675, 0.6523], ["O", "4a", 0.0183, 0.1711, 0.9898], ["O", "4a", 0.1093, 0.4413, 0.2912], ["O", "4a", 0.186, 0.3408, 0.6123], ["O", "4a", 0.2056, 0.1036, 0.7779]], "relaxed_in": "r²SCAN+rVV10", "before_relaxation": {"source": "a measured one from the Crystallography Open Database", "space_group": "Cc", "cell": {"a": 4.958, "b": 24.631, "c": 11.232, "beta": 98.33}, "sites": [["N", "4a", 0, 0.0552, 0], ["N", "4a", 0.18, 0.3245, 0.2791], ["H", "4a", 0.0202, 0.4646, 0.7028], ["H", "4a", 0.2203, 0.4992, 0.9571], ["H", "4a", 0.2583, 0.2753, 0.7796], ["H", "4a", 0.2727, 0.2567, 0.0429], ["H", "4a", 0.3189, 0.0987, 0.0689], ["H", "4a", 0.3982, 0.434, 0.0934], ["H", "4a", 0.4132, 0.1982, 0.8844], ["H", "4a", 0.4158, 0.333, 0.1534], ["Cu", "4a", 0.3341, 0.3861, 0.3859], ["C", "4a", 0.1969, 0.2651, 0.1126], ["C", "4a", 0.2304, 0.0226, 0.665], ["C", "4a", 0.2339, 0.0648, 0.0733], ["C", "4a", 0.2815, 0.3107, 0.1792], ["C", "4a", 0.3503, 0.0653, 0.754], ["C", "4a", 0.3541, 0.0273, 0.1545], ["C", "4a", 0.3828, 0.4932, 0.5086], ["C", "4a", 0.3933, 0.2537, 0.7524], ["C", "4a", 0.3926, 0.3172, 0.5764], ["C", "4a", 0.4869, 0.2076, 0.8147], ["C", "4a", 0.4889, 0.4673, 0.0896], ["C", "4a", 0.4996, 0.268, 0.6495], ["O", "4a", 0.0171, 0.1714, 0.9884], ["O", "4a", 0.1037, 0.4404, 0.2921], ["O", "4a", 0.1949, 0.3416, 0.6039], ["O", "4a", 0.2008, 0.1021, 0.7826]]}}, "measured": ["Measured at 223 K: a = 4.958 Å, b = 24.631 Å, c = 11.232 Å and β = 98.33° (Lu and Babb, Chemical Communications, 2002; COD 7113997). The relaxed volume is 3.4% smaller. In the measured cell, the relaxed fractional coordinates put every atom but H within 0.11 Å of its measured place, and every H within 0.26 Å. A measured place of H is often rough, above all where it was found with X-rays, which hardly see H and put it too near the atom that it is bonded to."], "notes_on_the_results": {"notes": ["DFT reaches this structure both by itself and after a learned potential has taken the relaxation's first steps. No distortion of lower symmetry was looked for, except any that an order of spins or orbitals brings, so the crystal may be unstable against one.", "The lowest orders that were compared lie within 1 meV per magnetic atom of each other, so in this method the crystal would order only below about 10 K, if at all, unless other pairs of spins couple more strongly.", "The magnetic order is undecided, since the lowest states are too close to rank with confidence.", "The gap depends on the order: in r²SCAN+rVV10 and on the same k-points, another state, with a net moment of 1.0 μB per formula unit, has a gap that is 0.07 eV narrower.", "The band gap is indirect, from the zone-boundary point k = (0, 1, 0) to the zone-boundary point k = (0.5, 0.5, 0). The least direct gap lies at the zone-boundary point k = (0, 1, 0). Here k is in the reciprocal axes of the conventional cell."]}, "run_times": {"relaxation_and_ground_state": ["The learned potential PET-MAD, first guess at the structure, which DFT may not use (54 atoms): 32 s on 4 vCPUs (AMD EPYC).", "r²SCAN+rVV10 single point, 16 runs: from 7 s (54 atoms, 10 k-points, light settings) to 93 s (54 atoms, 81 k-points, spin-polarised) on 16 vCPUs (AMD EPYC), summing to 7.3 min.", "r²SCAN+rVV10 relaxation, 2 runs (54 atoms, spin-polarised): 38 s (10 k-points, 7 steps) and 46 s (15 k-points, 8 steps) on 16 vCPUs (AMD EPYC).", "r²SCAN+rVV10 single point with band energies, 2 runs (54 atoms, 81 k-points, spin-polarised): 2.9 min (bands at 76 k-points) and 3.7 min (bands at 103 k-points) on 16 vCPUs (AMD EPYC).", "Together these used 4.1 vCPU-hours."]}}